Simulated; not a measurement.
{"formula": "InI", "space_group": "Cmcm", "property": "the electronic and static permittivities, Born charges and optical vibrations at Γ", "method": {"name": "the dielectric response, starting from the crystal as relaxed in revPBE+D3", "program": "our DFT code", "run_in": "revPBE+D3", "as_run": ["Our DFT code calculated the response to a field and the vibrations at Γ by perturbation theory in revPBE+D3, for the relaxed crystal."], "by_quantity": ["birefringence: revPBE+D3, of the electrons alone, at long wavelengths; in size", "refractive index: revPBE+D3, of the electrons alone, at long wavelengths"], "in_general": "Perturbation theory gives the electronic permittivity and, except in most magnets, the Born charges. Where it can't take the ground state's functional, another stands in. Harmonic vibrations give the ions' part. Against measurements, r²SCAN's electronic permittivity was typically 5% off (HSE06's 2%), at worst 31% high or 66% low, and the top frequency 3%. Across 120 crystals, r²SCAN's static permittivity was typically 4% off below 20, and 21% above. Our DFT code gives the electrons' response and force constants. A repeat uses VASP. Our own scripts take slopes where runs give only forces or Berry phases, impose symmetry and sum rules, find the modes, and apply Gonze and Lee's formulas.", "caveats": ["In our tests r²SCAN's ε∞ was 7% above measurement in GaAs, but 29% in Cu₂O, whose band edge has d states."]}, "notes": ["Our DFT code calculated the response to a field and the vibrations at Γ by perturbation theory in revPBE+D3, for the relaxed crystal."], "caution": "Some of these results are doubtful; see the notes after them.", "structure": {"cell": {"a": 4.767, "b": 12.603, "c": 4.73}, "sites": [["In", "4c", 0, 0.0982, 0.25], ["I", "4c", 0, 0.3544, 0.25]], "relaxed_in": "revPBE+D3", "starting_structure": "a measured one from the Crystallography Open Database"}, "values": {"electronic_permittivity": 10.06, "static_permittivity": 34.1, "refractive_index": 3.172, "birefringence": 0.3, "lowest_optical_vibration_at_Γ_in_cm⁻¹": 25, "highest_vibration_at_Γ_without_the_longitudinal_shift_in_cm⁻¹": 92, "highest_vibration_at_Γ_with_the_longitudinal_shift_in_cm⁻¹": 109}, "notes_on_the_results": {"notes": ["Electronic permittivity ε∞, with the ions held: 9.23 along a, 9.82 along b and 11.14 along c, with a mean of 10.06. Well below the gap and above the vibrations, the mean gives a refractive index of 3.172, and the birefringence is 0.300. In revPBE+D3, whose gaps are usually too narrow, the least direct gap is only 1.13 eV, so the index and the figures that follow from it may be too large. In our tests r²SCAN's ε∞ was 7% above measurement in GaAs, but 29% in Cu₂O, whose band edge has d states.", "Born charges in e, as means over directions: In +2.58, I −2.58.", "Static permittivity, with the ions free and the cell held: 29.3 along a, 30.5 along b and 42.5 along c, with a mean of 34.1. Of the 24.0 that the ions add to the mean, 10.5 comes from the vibration at 50 cm⁻¹ (kinetic energy 53% In and 47% I), 6.88 from that at 61 cm⁻¹ (53% In and 47% I) and 6.67 from that at 61 cm⁻¹ (53% In and 47% I). The polar vibrations' mean frequency, weighted by what each adds and taken over inverse squares, is 55 cm⁻¹.", "Optical vibrations at Γ, without the longitudinal shift, in cm⁻¹: 25, 45, 50*, 59, 61*, 61*, 74, 79, 92. Those marked * are infrared-active. The lowest one's kinetic energy is 90% In, and the highest one's 53% In and 47% I. With the field that a long polar wave brings, the highest frequency in any direction is 109 cm⁻¹."], "on_the_method": {"caveats": ["In revPBE+D3, whose gaps are usually too narrow, the least direct gap is only 1.13 eV, so the index and the figures that follow from it may be too large."]}}, "run_times": {"this_calculation": ["Our DFT code, revPBE+D3 DFPT Γ-point phonons, permittivity and Born charges with their ground state (4 atoms, 160 k-points, 1,920-point non-uniform k-mesh for the field's response in a reduced basis): 4.9 min on 16 vCPUs (Intel Xeon)."]}}